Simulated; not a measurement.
{"formula": "Y5NiS4", "space_group": "C2/m", "property": "electric field gradients and quadrupole couplings", "method": {"name": "r²SCAN", "program": "our DFT code", "known_error": "In our tests on 74 crystals, 83 quadrupole couplings of various elements lay typically 10% from the measured ones, and within 25% four times in five, though small ones can be far off."}, "notes": ["The gradients are for atoms at rest. Vzz is the tensor's principal value of largest size. A coupling is the size of eQVzz/h, for the isotope's tabulated quadrupole moment Q (Stone, IAEA, INDC(NDS)-0833, 2021). A site's number counts its element's sites in the structure's order.", "The gradient at Ni is less sure than the known error says. In our repeats of gradients over 0.3 × 10²¹ V/m² that passed our other checks, our DFT code's and VASP's sizes differed by over a quarter at 17 of 48 sites of Ni and 12 of 44 of Ir, against 4% of all others."], "caution": "Some of these results are doubtful; see the notes after them.", "structure": {"cell": {"a": 13.22, "b": 3.853, "c": 9.738, "beta": 119.99}, "sites": [["Y", "2a", 0, 0, 0], ["Y", "4i", 0.1946, 0, 0.7914], ["Y", "4i", 0.4057, 0, 0.5945], ["Ni", "2c", 0, 0, 0.5], ["S", "4i", 0.196, 0, 0.2976], ["S", "4i", 0.396, 0, 0.0904]], "relaxed_in": "r²SCAN", "starting_structure": "a calculated one from the Alexandria database"}, "values": {"sites": {"Y1": {"Vzz_1e21_V_per_m2": 0.55, "asymmetry": 0.57}, "Y2": {"Vzz_1e21_V_per_m2": -5.03, "asymmetry": 0.25}, "Y3": {"Vzz_1e21_V_per_m2": 3.43, "asymmetry": 0.76}, "Ni": {"Vzz_1e21_V_per_m2": 3.62, "asymmetry": 0.94, "isotope": "61Ni", "quadrupole_coupling_size_MHz": 14.2, "highest_NQR_line_MHz": 8.07}, "S1": {"Vzz_1e21_V_per_m2": -0.47, "asymmetry": 0.6, "Vzz_axis": "at 24° to its shortest bond (to Y)", "isotope": "33S", "quadrupole_coupling_size_MHz": 0.783, "highest_NQR_line_MHz": 0.414}, "S2": {"Vzz_1e21_V_per_m2": 0.63, "asymmetry": 0.05, "Vzz_axis": "at 55° to its shortest bond (to Y)", "isotope": "33S", "quadrupole_coupling_size_MHz": 1.06, "highest_NQR_line_MHz": 0.531}}}, "ground_state": {"method": "r²SCAN", "program": "our DFT code", "energy_above_hull_meV_per_atom": 22, "magnetic_order": "none"}, "notes_on_the_results": {"notes": ["By Löwdin's projections, S1's p orbital along the axis of Vzz holds 1.59 electrons, and the two across it 1.59 each on average; S2's p orbital along the axis of Vzz holds 1.58 electrons, and the two across it 1.58 each on average. These counts move charge from anions to cations, so they compare only between sites with like neighbours, and to about 0.03 electron. In our tests an imbalance of under 0.2 electron followed the gradient poorly.", "At Y1, Y2, Y3 and Ni, a coarser mesh of k-points may change the gradient by up to a quarter, or by 0.04 × 10²¹ V/m² where it is small.", "Where the asymmetry is near 1, Vzz's sign and axis say little."]}, "run_times": {"this_property": ["Our DFT code, r²SCAN single point with electric field gradients, 2 runs (10 atoms): 16 s (864 k-points) and 34 s (2,100 k-points) on 16 vCPUs (AMD EPYC).", "Our DFT code, r²SCAN single point (10 atoms, 432 k-points): 13 s on 16 vCPUs (AMD EPYC).", "Together these used 17 vCPU-minutes."]}}